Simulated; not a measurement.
{"formula": "K3Sr2TaO6", "space_group": "C2/m", "property": "orbital make-up of the electronic states", "method": {"name": "r²SCAN, with Löwdin's projections of the states", "program": "our DFT code", "known_error": "In our tests on 61 crystals, our DFT code and VASP agreed within 0.05 eV on a centre and 1 point on a share nine times in ten, but another choice of orbitals often changes a share by 10 to 60% of itself, and typically moves a centre by 0.1 eV, or by 0.3 for an early metal's d and 0.7 for a metal's p."}, "notes": ["Our DFT code projects the states on free atoms' orbitals, made orthogonal by Löwdin's method, and our own script averages over energy, so counts and shares are approximate.", "A shell's centre is the mean energy of the middle 80% of its filled states, over all its element's atoms, and its marks are the means around their 10% and 90% points. Its count includes its share of the bonds, so a formally empty shell has one too.", "What a shell has below the lowest energy that is counted, as in the 2s bands of N, O and F, is left out, so its count can be short.", "Energies are from the valence-band top, and states are counted down to −12 eV, or −17 for K 3p. A shell may have gaps between its marks, so its centre is a mean and needn't be a level. Weight in a distant band can pull a mark far out, and the centre too.", "The shares of the highest filled and the lowest empty state are means over any states that are degenerate with them. Those within 0.3 eV can differ, since a flatter band nearby can outweigh that state.", "The empty d shell of Sr is projected on for the shares, and not for the counts.", "The d shell of Sr is wide enough to take in part of the neighbours' states, so its weight in the filled states can be too high.", "These states are calculated without spin–orbit coupling, which would split Ta 5d.", "The remaining notes are on the crystal's structure and ground state.", "In a wide-gap oxide of Ti, V, Nb, Ta, Mo or W, the gap in r²SCAN is typically 0 to 15% below the measured edge of absorption, by our tests."], "caution": "Some of these results are doubtful; see the notes after them.", "values": {"filled_shells": {"K 3p": {"electrons_per_atom": 6.0, "centre_eV": -12.42, "lower_mark_eV": -12.8, "upper_mark_eV": -12.2}, "Ta 5d": {"electrons_per_atom": 2.4, "centre_eV": -2.62, "lower_mark_eV": -2.9, "upper_mark_eV": -2.2}, "O 2p": {"electrons_per_atom": 5.2, "centre_eV": -1.25, "lower_mark_eV": -2.8, "upper_mark_eV": -0.2}}, "shares_within_0.3_eV_of_the_valence_band_top_percent": {"O 2p": 95, "Sr 4d": 2, "the rest": 4}, "shares_within_0.3_eV_of_the_conduction_band_bottom_percent": {"Sr 4d": 24, "Ta 5d": 18, "O 2p": 7, "the rest": 51}, "shares_of_the_highest_filled_state_percent": {"O 2p": 96, "the rest": 4}, "shares_of_the_lowest_empty_state_percent": {"Sr 4d": 15, "Ta 5d": 7, "O 2p": 4, "the rest": 74}}, "structure": {"cell": {"a": 6.094, "b": 10.555, "c": 6.437, "beta": 108.54}, "sites": [["K", "2a", 0, 0, 0], ["K", "4g", 0, 0.3364, 0], ["Sr", "4h", 0, 0.1668, 0.5], ["Ta", "2d", 0, 0.5, 0.5], ["O", "4i", 0.2868, 0, 0.6863], ["O", "8j", 0.2004, 0.3623, 0.6882]], "relaxed_in": "r²SCAN", "starting_structure": "a calculated one from the Alexandria database"}, "ground_state": {"method": "r²SCAN", "program": "our DFT code", "energy_above_hull_meV_per_atom": 0, "magnetic_order": "none"}, "notes_on_the_results": {"notes": ["The highest energy at which K 3p holds most of the states is −12.13 eV, and the next band begins 9.00 eV above that.", "The rest of the states lies in shells that aren't named, such as most elements' outer s, or in no orbital, as between the atoms. At the conduction-band bottom it is so large that the named shells are a poor description. Most metals' empty p shells aren't projected on, so their neighbours' counts and shares take in part of that weight."]}, "run_times": {"this_property": ["Our DFT code, r²SCAN single point with density of states, 2 runs (12 atoms, 100 k-points, 1,089-point k-mesh for the density of states): 33 s each on 16 vCPUs (Intel Xeon).", "Of these, the runs added for the analysis of the shells (methods run: r²SCAN) used 8.8 vCPU-minutes.", "Of these, the runs added for the analysis of the band edges (methods run: r²SCAN) used 8.8 vCPU-minutes.", "A calculation may also rest on runs that weren't added for it."]}}